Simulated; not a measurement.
{"reaction": "[TiCl₂(H₂O)₄]²⁺ + Cl⁻ ⇌ [TiCl₃(H₂O)₃]⁺ + H₂O", "what": "Binding of Cl⁻, to give Ti(IV) with 3 × chloride, at a net charge of +1", "ligand": {"name": "chloride", "as_a_neutral_molecule": "HCl", "SMILES_without_its_movable_protons,_and_with_its_donors_numbered": "[Cl-:1]"}, "about": "An equilibrium in water at 25 °C and infinite dilution, of the sort that decides what wet etches, cleans and polishes dissolve and keep in solution. A complex here has one central atom, and is given in its lowest form found, with whatever number of bound waters that has. Ions and ligands are crossed to fill series, so many of these species would really precipitate, polymerise or react further, or form too slowly to be seen, and none of that is considered.", "series": ["Binding of Cl⁻, to give M(IV) with 3 × chloride, at a net charge of +1", "Binding of L, with a charge of −1, to give Ti(IV) with 3 × L, at a net charge of +1", "Binding of Cl⁻, to give Ti(IV) with n × chloride, at a net charge of +4 − n"], "method": {"solvent": "There are two models of the water, both inside a continuum. The fuller one gives each solute 12 explicit outer waters, beyond any that are bound to its centre. The other has no outer waters. The continuum has no hydrogen bonds, and hydrates small or highly charged ions too weakly, so without outer waters a reaction that neutralises charge is often too favourable by many powers of ten.", "structures": "The learned potential OrbMol-v2, with a cheap continuum and corrections from DFT, searched the number of bound waters, the donors, the protons' places, the shape and the conformation. The lowest forms were then relaxed in B3LYP-D4 by PySCF, in C-PCM water with SMD's radii, with def2-SVP on H to F, def2-TZVP on heavier atoms (less the main groups' f functions), and diffuse functions on N, chalcogens and halogens. They were ranked by their free energy in ωB97M-V, the main method, less 8 kJ/mol for each bound water, which is our estimate of its gain from outer waters. The lowest was given outer waters, as were any close second and any likely form with one or two more bound waters, which may last only among outer ones. The lowest of those was then taken, by that method and the potential's vibrations, or by DFT's own where those were in doubt. It's used in every method. The model with no outer waters uses the form from which that cluster was begun, which needn't be its own lowest. Except under its clusters, a species is described below as it is with no outer waters.", "outer_waters": "The learned potential searched about 250 arrangements of the outer waters on that form, and B3LYP-D4 relaxed the whole of the likeliest cluster in which the solute keeps its protons and ligands. Its vibrations are from one-sided differences of DFT's forces, less the potential's estimate of their anharmonic error. A solute X has the chemical potential of X(H₂O)₁₂, less that of (H₂O)₁₂ at a twelfth of the liquid's concentration. One minimum so stands for the liquid's many arrangements. Bound waters may come off as it relaxes, which leaves more than 12 outer ones, and those further ones are subtracted at water's own chemical potential. The solute's conformation isn't searched again among the waters, so it may keep an inner hydrogen bond that they would really open. A free ligand, or an ion with only water's ligands, usually has the mean of two or three independent searches. Any CCSD(T) value with outer waters is ωB97M-V's, plus what CCSD(T) changes in the reaction without them, in which each proton is for this counted as H₃O⁺ less H₂O. There is none if a species has another form among the waters.", "free_energies": "All methods share the terms for nuclear motion: a rigid rotor with B3LYP-D4's unscaled harmonic vibrations, from differences of its forces, with Grimme's free-rotor entropy for modes under about 100 cm⁻¹. Small imaginary wavenumbers, which waters' nearly free turns often give, count as real. The terms include the spin's multiplicity and the symmetry number, which for a complex and its clusters is that of its donors on the nearest ideal polyhedron, halved if it's chiral and its ligand isn't. A linear complex has the whole molecule's, if that is larger. Other forms, conformers and orbital degeneracy aren't counted. Solutes are at 1 mol/L, and water is the pure liquid.", "stand_ins": "So it searched again, with a closed-shell element standing in for the centre, for the outer waters of [TiCl₂(H₂O)₄]²⁺, and for the outer waters of [TiCl₃(H₂O)₃]⁺. DFT relaxed both results with the real element, and the second was taken if it was clearly lower or a new form.", "energies": "Final energies are single points by PySCF, in the def2-TZVPD basis with density fitting, in SMD's continuum of water at 25 °C, with SMD18's radii for Br and I and at least 2 Å for each metal. Elements past Kr have def2's scalar-relativistic core potentials, and there is no other relativity, no spin–orbit coupling and no counterpoise correction. The second continuum is C-PCM, with 1.2 times the van der Waals radii (1.32 Å for H, and at least 2.4 Å for metals) and no surface tensions. The values in a vacuum are on the same structures. There most ions with two or more negative charges don't bind their last electrons, which only the basis holds in. CCSD(T) is a composite estimate of its basis limit in a vacuum, with ωB97M-V's solvation energy added: Hartree–Fock in quadruple zeta, MP2's correlation extrapolated from triple and quadruple zeta (both by PySCF), and Psi4's DLPNO-CCSD(T) less its local MP2 in triple zeta, with its normal cut-offs, but for a tight one on pairs and looser ones on triples. The bases are jun-cc-pV(n+d)Z for H, B to F and Al to Cl, cc-pwCVnZ for the d block, and aug-cc-pwCVnZ less its highest diffuse shell for the heavier p block, with core potentials from Cu on. The d block's outer cores and the heavier p block's d shells are correlated, and other cores are frozen. On 14 small reactions of ours, the local approximation was 0.014 eV (0.6% of their mean size) from canonical CCSD(T) on average, and at most 0.04 eV (3%), and bound every complex a little too weakly. The local approximation can err more for a metal's oxo ions than for other species. On seven such reactions it was within 0.04 eV of canonical CCSD(T) for four, and off by 1.0, 2.2 and 2.3 powers of ten for the rest, the last being for HMnO₄'s pKa with no outer waters, which it puts at −2.0 against the canonical −4.3 (about 50% off).", "water": "With outer waters, a water molecule's chemical potential is the step from (H₂O)₁₂ to (H₂O)₁₃, by the means of about 16 searches of each. Without them, it's that of one molecule in the continuum, at 55.34 mol/L.", "properties": "Charges, spins and Wiberg's bond orders are of ωB97M-V's orbitals in SMD, in intrinsic atomic orbitals that are built on the free atoms' Hartree–Fock orbitals. The frontier levels are that calculation's too, where the lowest empty one is often a diffuse state, and the dipole is about the centre of mass.", "tests": "Of 464 species that were searched again with twice the starts, 13 came out over 14 kJ/mol lower with outer waters, which is 2.5 powers of ten in a constant, and 13 as much higher. The largest fall was 25 kJ/mol. Of 925 searches of outer waters on ions that had several, 1 ended over 25 kJ/mol above their middle one, or the lower of two. Such a stray is left out, but wouldn't be noticed in a complex with a ligand, which nearly always has only one. In 189 reactions with no outer waters, ωB97M-V/def2-QZVPPD was 2.9 kJ/mol from the main method on average (4.2% of their free energies' mean size). In 189 reactions with no outer waters, ωB97M-V by Psi4 was 0.9 kJ/mol from the main method on average (1.3% of their free energies' mean size).", "runs": "The runs below include those on rival forms, whose warnings needn't apply to the forms that are used."}, "results": [{"model": "with 12 outer waters", "equation": "[TiCl₂(H₂O)₄]²⁺ + Cl⁻ ⇌ [TiCl₃(H₂O)₃]⁺ + H₂O", "known_error": "Against 553 binding constants that were measured, or follow from measured constants, ωB97M-V's values with 12 outer waters were 2.5 powers of ten off on average (50% of their mean size), with a mean error of +1.8. The other methods' average misses were: PBE0-D3(BJ) 3.3, r²SCAN-D4 2.9, CCSD(T) 2.5 (on 131). Between like-charged cases that differ only in the ion or the ligand, the 2741 changes were off by 67% of their measured mean size, and 92% of the 1754 of a power of ten or more had the right sign. Within one oxidation state, the 2708 changes were off by 67% of their measured mean size, and 92% of the 1736 of a power of ten or more had the right sign. The check of ωB97M-V, whose marks were 2 powers of ten, 50% and 85%, was missed. For the 270 with a ligand that we class, like this one, as binding by one donor, the mean error was +0.3, with a standard deviation of 1.9. For the 137 with this case's charges, the mean error was +1.3, with a standard deviation of 2.0. For the 39 with this ligand, the mean error was −1.0, with a standard deviation of 2.0. Too few have this ion to give an error for those.", "scatter": "Independent searches of one solute's outer waters scatter by about 6 kJ/mol, which here is a standard deviation of about 1.5 in the value.", "log₁₀ K of binding": {"ωB97M-V": 2.1, "PBE0-D3(BJ)": 1.5, "r²SCAN-D4": 1.1, "CCSD(T)": 3.8}, "agreement": "The 4 methods agree in sign, and span 2.7, or 129% of ωB97M-V's value. They share the structures and the model of the water, whose errors aren't in that spread."}, {"model": "with no outer waters", "equation": "[TiCl₂(H₂O)₄]²⁺ + Cl⁻ ⇌ [TiCl₃(H₂O)₃]⁺ + H₂O", "known_error": "Against 553 binding constants that were measured, or follow from measured constants, ωB97M-V's values with no outer waters were 9.3 powers of ten off on average (185% of their mean size), with a mean error of +9.3. The other methods' average misses were: PBE0-D3(BJ) 10.0, r²SCAN-D4 10.1, LC-ωPBE-D3(BJ) 10.4, CCSD(T) 9.1 (on 188). Between like-charged cases that differ only in the ion or the ligand, the 2741 changes were off by 121% of their measured mean size, and 93% of the 1754 of a power of ten or more had the right sign. Within one oxidation state, the 2708 changes were off by 120% of their measured mean size, and 93% of the 1736 of a power of ten or more had the right sign. The check of ωB97M-V, whose marks were 2 powers of ten, 50% and 85%, was missed. For the 270 with a ligand that we class, like this one, as binding by one donor, the mean error was +6.9, with a standard deviation of 5.1. For the 137 with this case's charges, the mean error was +7.7, with a standard deviation of 4.2. For the 39 with this ligand, the mean error was +8.3, with a standard deviation of 4.2. Too few have this ion to give an error for those.", "log₁₀ K of binding": {"ωB97M-V": 15.4, "PBE0-D3(BJ)": 16.6, "r²SCAN-D4": 16.5, "LC-ωPBE-D3(BJ)": 15.9, "CCSD(T)": 17.1}, "agreement": "The 5 methods agree in sign, and span 1.7, or 11% of ωB97M-V's value. They share the structures and the model of the water, whose errors aren't in that spread.", "in_another_continuum": {"ωB97M-V in C-PCM": 15.9}}], "free_energy's_parts_kJ_per_mol": {"ωB97M-V energy in a vacuum": -931.3, "ωB97M-V SMD solvation": 847.8, "B3LYP-D4 nuclear motion, with spin and symmetry": -4.3, "total with no outer waters": -87.7, "ωB97M-V change to the model with outer waters": 75.7, "total with 12 outer waters": -12.0}, "species": [{"species": "[TiCl₂(H₂O)₄]²⁺", "spin": "singlet", "coordination_number": 6, "shape": "octahedral", "opposite_each_other": ["Cl and H₂O", "Cl and H₂O", "H₂O and H₂O"], "bonds_to_the_centre": [{"donor": "Cl", "B3LYP-D4_lengths_Å": [2.21, 2.219], "ωB97M-V_bond_orders": [1.15, 1.11]}, {"donor": "H₂O", "B3LYP-D4_lengths_Å": [2.023, 2.025, 2.068, 2.078], "ωB97M-V_bond_orders": [0.49, 0.48, 0.41, 0.39]}], "ωB97M-V_charges_e": {"Ti": 1.35, "Cl, on average": -0.24, "H₂O, on average": 0.28}, "most_positive_proton": {"on": "O", "ωB97M-V_charge_e": 0.47, "B3LYP-D4_bond_length_Å": 0.975}, "ωB97M-V_levels_eV": {"highest filled": -11.559, "lowest empty": -2.32}, "ωB97M-V_dipole_D": 17.76, "ωB97M-V_SMD_solvation_energy_kJ_per_mol": -993.5, "CCSD_T1_diagnostic": 0.0269, "B3LYP-D4_zero_point_energy_kJ_per_mol": 268.5, "symmetry_number": 2, "searched": {"relaxations by the learned potential": 264, "constitutions ranked by DFT": 14, "forms that DFT began to relax": 6}, "other_forms": [{"form": "[TiCl₂(H₂O)₅]²⁺", "spin": "singlet", "shape": "pentagonal bipyramidal", "donors": {"Cl": 2, "H₂O": 5}, "free_energy_above_it_with_no_outer_waters_kJ_per_mol": {"ωB97M-V": 25.1, "PBE0-D3(BJ)": 29.7, "r²SCAN-D4": 23.5, "LC-ωPBE-D3(BJ)": 30.2}}], "forms_compared_with_outer_waters": {"about": "Each is from its own search, and as DFT left it. Their free energies are by ωB97M-V and the learned potential's vibrations, and are unsure by about 10 kJ/mol. ", "forms": [{"form": "[TiCl₂(H₂O)₄]²⁺", "spin": "singlet", "shape": "octahedral", "donors": {"Cl": 2, "H₂O": 4}, "free_energy_kJ_per_mol": 0}, {"form": "[TiCl₂(H₂O)₅]²⁺", "spin": "singlet", "shape": "capped trigonal prismatic", "donors": {"Cl": 2, "H₂O": 5}, "free_energy_kJ_per_mol": 15}]}, "its_clusters_with_outer_waters": [{"hydrogen_bonds_given_to_the_outer_waters": 7, "hydrogen_bonds_taken_from_them": 1, "ωB97M-V_charge_on_them_e": 0.83, "B3LYP-D4_bonds_to_the_centre_Å": {"Cl": [2.253, 2.266], "H₂O": [1.942, 1.993, 2.035, 2.133]}, "ωB97M-V_chemical_potential_less_that_with_no_outer_waters_kJ_per_mol": -82.7}]}, {"species": "Cl⁻", "spin": "singlet", "ωB97M-V_most_negative_donor's_charge_e": -1.0, "ωB97M-V_levels_eV": {"highest filled": -8.9, "lowest empty": 2.17}, "ωB97M-V_dipole_D": 0.0, "ωB97M-V_SMD_solvation_energy_kJ_per_mol": -269.7, "CCSD_T1_diagnostic": 0.0066, "B3LYP-D4_zero_point_energy_kJ_per_mol": 0.0, "symmetry_number": 1, "its_clusters_with_outer_waters": [{"hydrogen_bonds_given_to_the_outer_waters": 0, "hydrogen_bonds_taken_from_them": 4, "ωB97M-V_charge_on_them_e": -0.25, "ωB97M-V_chemical_potential_less_that_with_no_outer_waters_kJ_per_mol": -32.2}, {"hydrogen_bonds_given_to_the_outer_waters": 0, "hydrogen_bonds_taken_from_them": 4, "ωB97M-V_charge_on_them_e": -0.27, "ωB97M-V_chemical_potential_less_that_with_no_outer_waters_kJ_per_mol": -30.5}, {"hydrogen_bonds_given_to_the_outer_waters": 0, "hydrogen_bonds_taken_from_them": 4, "ωB97M-V_charge_on_them_e": -0.26, "ωB97M-V_chemical_potential_less_that_with_no_outer_waters_kJ_per_mol": -31.9}]}, {"species": "[TiCl₃(H₂O)₃]⁺", "spin": "singlet", "coordination_number": 6, "shape": "octahedral", "opposite_each_other": ["Cl and H₂O", "Cl and H₂O", "Cl and H₂O"], "bonds_to_the_centre": [{"donor": "Cl", "B3LYP-D4_lengths_Å": [2.238, 2.238, 2.238], "ωB97M-V_bond_orders": [1.04, 1.04, 1.04]}, {"donor": "H₂O", "B3LYP-D4_lengths_Å": [2.106, 2.107, 2.108], "ωB97M-V_bond_orders": [0.37, 0.36, 0.36]}], "ωB97M-V_charges_e": {"Ti": 1.2, "Cl, on average": -0.3, "H₂O, on average": 0.24}, "most_positive_proton": {"on": "O", "ωB97M-V_charge_e": 0.454, "B3LYP-D4_bond_length_Å": 0.974}, "ωB97M-V_levels_eV": {"highest filled": -11.079, "lowest empty": -1.741}, "ωB97M-V_dipole_D": 18.2, "ωB97M-V_SMD_solvation_energy_kJ_per_mol": -384.5, "CCSD_T1_diagnostic": 0.0252, "B3LYP-D4_zero_point_energy_kJ_per_mol": 204.9, "symmetry_number": 3, "searched": {"relaxations by the learned potential": 352, "constitutions ranked by DFT": 13, "forms that DFT began to relax": 7}, "B3LYP-D4_harmonic_wavenumbers_cm⁻¹": "98 106 109 165 172 174 179 183 198 209 219 229 254 260 275 331 332 385 402 402 425 631 635 653 1571 1573 1574 3711 3712 3716 3793 3793 3794", "B3LYP-D4_atoms_Å": "Ti 0.000 0.000 0.000; Cl -1.082 0.272 1.940; Cl 0.788 2.083 -0.219; Cl -1.753 0.175 -1.381; O 1.610 -0.670 1.181; O 1.364 -0.499 -1.528; O -0.352 -2.075 -0.092; H 1.557 -1.432 -1.727; H 0.319 -2.709 0.220; H 2.357 -1.149 0.781; H 1.515 -0.984 2.097; H 2.167 0.014 -1.724; H -0.863 -2.510 -0.795", "its_clusters_with_outer_waters": [{"hydrogen_bonds_given_to_the_outer_waters": 6, "hydrogen_bonds_taken_from_them": 1, "ωB97M-V_charge_on_them_e": 0.62, "B3LYP-D4_bonds_to_the_centre_Å": {"Cl": [2.284, 2.287, 2.291], "H₂O": [2.007, 2.031, 2.091]}, "ωB97M-V_chemical_potential_less_that_with_no_outer_waters_kJ_per_mol": -47.5}], "the_first_cluster's_B3LYP-D4_atoms_Å": "Ti 0.000 0.000 0.000; Cl -0.681 0.084 2.182; Cl 0.654 2.195 -0.054; Cl -2.029 0.342 -0.992; O 1.856 -0.638 0.724; O 0.970 -0.217 -1.771; O -0.396 -1.964 -0.116; H 1.132 -1.140 -2.153; H 0.108 -2.645 0.444; H 2.279 -1.425 0.261; H 2.059 -0.732 1.704; H 1.782 0.343 -1.990; H -0.747 -2.471 -0.917; O 2.881 -2.774 -0.436; H 3.839 -2.824 -0.574; H 2.459 -2.811 -1.331; O 1.418 -2.609 -2.708; H 0.541 -3.055 -2.647; H 1.720 -2.662 -3.648; O 3.159 1.942 3.027; H 2.370 2.506 2.992; H 3.460 1.872 2.095; O 2.254 -2.727 -5.307; H 3.075 -3.231 -5.423; H 2.454 -1.850 -5.672; O 0.888 -3.802 1.190; H 1.764 -3.632 0.785; H 0.955 -3.544 2.147; O 2.598 -0.711 3.251; H 2.757 0.268 3.312; H 3.481 -1.110 3.285; O 0.939 -2.911 3.752; H 1.462 -2.082 3.704; H 1.399 -3.463 4.403; O 3.941 1.244 0.361; H 4.778 0.766 0.475; H 3.245 0.560 0.463; O -0.690 -5.584 -0.251; H -0.094 -5.060 0.332; H -0.163 -6.346 -0.536; O -1.045 -3.558 -2.052; H -1.927 -3.520 -2.497; H -1.009 -4.387 -1.514; O 3.103 1.219 -2.304; H 3.729 0.720 -2.852; H 3.542 1.309 -1.426; O -3.457 -3.318 -3.317; H -4.205 -3.280 -2.700; H -3.670 -4.056 -3.910"}], "run_times": ["a search by a learned potential (OrbMol-v2, with a cheap continuum), with single points by B3LYP-D4 in C-PCM water in PySCF, 3 runs (3 to 21 atoms): 18 to 300 s each on 8 vCPUs (AMD EPYC).", "relaxation of the likeliest forms by B3LYP-D4 in C-PCM water, in PySCF, 2 runs (16 to 21 atoms): 480 to 522 s each on 8 vCPUs (AMD EPYC, Intel Xeon).", "a search by a learned potential (OrbMol-v2, with a cheap continuum), with single points and forces by B3LYP-D4 in C-PCM water in PySCF, 2 runs (16 to 21 atoms): 217 to 225 s each on 8 vCPUs (AMD EPYC).", "relaxation of the likeliest forms by B3LYP-D4 in C-PCM water, in PySCF (3 atoms): 17 s on 4 vCPUs (AMD EPYC).", "vibrations by B3LYP-D4 in C-PCM water, in PySCF (3 atoms): 5 s on 4 vCPUs (AMD EPYC).", "def2-TZVPD single points in PySCF, in four functionals in SMD water, and in ωB97M-V also in C-PCM and a vacuum, 6 runs (1 to 18 atoms): 9 to 520 s each on 4 vCPUs (AMD EPYC).", "vibrations by B3LYP-D4 in C-PCM water, in PySCF, 3 runs (13 to 18 atoms): 157 to 327 s each on 16 vCPUs (AMD EPYC).", "a search for forms with more bound waters by a learned potential (OrbMol-v2, with a cheap continuum), with single points by B3LYP-D4 in C-PCM water in PySCF, 2 runs (16 to 18 atoms): 38 to 58 s each on 8 vCPUs (AMD EPYC).", "a search of outer waters by a learned potential (OrbMol-v2, with a cheap continuum), 6 runs (37 to 54 atoms): 419 to 1,212 s each on 32 vCPUs (AMD EPYC, Intel Xeon).", "relaxation with outer waters by B3LYP-D4 in C-PCM water, in PySCF, 9 runs (37 to 54 atoms): 310 to 1,527 s each on 16 vCPUs (AMD EPYC, Intel Xeon).", "a search of outer waters by a learned potential (OrbMol-v2, with a cheap continuum), with a closed-shell stand-in for the centre, 3 runs (49 to 54 atoms): 828 to 1,216 s each on 32 vCPUs (AMD EPYC, Intel Xeon).", "def2-TZVPD single points in PySCF, in three functionals in SMD water, 2 runs (49 to 51 atoms): 1,278 to 1,621 s each on 16 vCPUs (AMD EPYC, Intel Xeon).", "def2-TZVPD single points in PySCF, in three functionals in SMD water (54 atoms): 881 s on 32 vCPUs (Intel Xeon).", "vibrations with outer waters by B3LYP-D4 in C-PCM water, in PySCF, 7 runs (37 to 51 atoms): 642 to 3,295 s each on 32 vCPUs (AMD EPYC, Intel Xeon).", "single point by B3LYP-D4 in C-PCM water, in PySCF (1 atoms): 11 s on 4 vCPUs (AMD EPYC).", "def2-TZVPD single points in PySCF, in three functionals in SMD water, 3 runs (37 atoms): 535 to 639 s each on 8 vCPUs (AMD EPYC, Intel Xeon)."]}